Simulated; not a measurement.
{"formula": "Na2ScGaBr6", "space_group": "R3", "property": "Bader charges", "method": {"name": "r²SCAN+rVV10, with Bader's analysis of the density", "program": "our DFT code", "known_error": "In our tests on over 100 crystals, our DFT code's and VASP's mean charges of an element differed by 0.01 e in the median, and by about 0.3 e at most, in perchlorates, where our DFT code's match a calculation with all the electrons."}, "notes": ["A Bader charge is not an oxidation state: in a salt it's usually smaller, and in an alloy it also counts how the atoms share the space.", "Our own script averages the atoms' charges, and gives any maximum of the density on a bond between two like atoms of a non-metal or metalloid to those atoms.", "The remaining notes are on the crystal's structure and ground state.", "The gap of a halide in r²SCAN+rVV10 is typically 25 to 35% too narrow, by our tests."], "structure": {"cell": {"a": 7.207, "c": 19.712}, "sites": [["Na", "3a", 0, 0, 0], ["Na", "3a", 0, 0, 0.485], ["Sc", "3a", 0, 0, 0.6773], ["Ga", "3a", 0, 0, 0.1908], ["Br", "9b", 0.0106, 0.7113, 0.5936], ["Br", "9b", 0.0121, 0.3117, 0.7506]], "relaxed_in": "r²SCAN+rVV10", "starting_structure": "a calculated one from the Alexandria database"}, "values": {"mean_charges_e": {"Na": 0.88, "Sc": 1.93, "Ga": 0.69, "Br": -0.73}, "mean_basin_volumes_Å3": {"Na": 9.6, "Sc": 10.5, "Ga": 23.8, "Br": 39.9}}, "ground_state": {"method": "r²SCAN+rVV10", "program": "our DFT code", "energy_above_hull_meV_per_atom": 64, "magnetic_order": "none"}, "run_times": {"this_property": ["Our DFT code, r²SCAN+rVV10 single point with Bader charges (10 atoms, 5×5×5 k-mesh): 50 s on 4 vCPUs (Intel Xeon)."]}}